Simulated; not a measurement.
{"formula": "C4H8Br4STe", "space_group": "P-1", "property": "band gap", "method": {"name": "HSE06, without phonons or spin–orbit coupling, but for the values that name the coupling", "program": "dft", "known_error": ""}, "notes": ["HSE06's band edges were sought on its k-mesh, at points where the ground state's bands lie at or near their edges, and where its own levels pointed to a narrower gap. So a place that symmetry doesn't fix is usually taken from those bands, and is only rough.", "The change that spin–orbit coupling makes to the gap is from HSE06 made self-consistent with it.", "Coordinates of k are in the reciprocal axes of the conventional cell."], "structure": {"cell": {"a": 8.493, "b": 8.588, "c": 8.747, "alpha": 71.33, "beta": 86.51, "gamma": 72.56}, "sites": [["C", "2i", 0.0009, 0.1205, 0.1592], ["C", "2i", 0.0129, 0.2485, 0.2419], ["C", "2i", 0.1826, 0.8527, 0.8653], ["C", "2i", 0.2596, 0.8563, 0.7029], ["H", "2i", -0.0107, 0.3786, 0.1571], ["H", "2i", 0.0612, -0.0109, 0.2359], ["H", "2i", 0.0644, 0.1433, 0.0455], ["H", "2i", 0.1299, 0.2138, 0.3076], ["H", "2i", 0.2059, 0.9525, 0.9048], ["H", "2i", 0.2388, 0.7287, 0.9561], ["H", "2i", 0.2379, 0.9872, 0.6205], ["H", "2i", 0.3914, 0.7901, 0.7099], ["Te", "2i", 0.3567, 0.4008, 0.6876], ["S", "2i", 0.1502, 0.7517, 0.6106], ["Br", "2i", 0.085, 0.325, 0.6935], ["Br", "2i", 0.3516, 0.4813, 0.3374], ["Br", "2i", 0.3515, 0.3654, 0.9902], ["Br", "2i", 0.453, 0.9138, 0.2735]], "relaxed_in": "r²SCAN+rVV10", "starting_structure": "a measured one from the Crystallography Open Database"}, "values": {"band_gap_eV": 2.68, "gap_type": "indirect, but nearly direct", "valence_top_at": "zone-boundary point k = (0.5, 0, −0.5)", "conduction_bottom_at": "near k = (0.51, 0.42, 0.52)", "least_direct_gap_eV": 2.71, "least_direct_gap_at": "near k = (0.52, 0.36, 0.52)", "band_gap_with_spin_orbit_eV": 2.48, "gap_type_with_spin_orbit": "indirect", "least_direct_gap_with_spin_orbit_eV": 2.51}, "ground_state": {"method": "r²SCAN+rVV10", "program": "dft", "energy_above_hull_meV_per_atom": 19, "band_gap_eV": 2.22, "band_gap_with_spin_orbit_eV": 2.04, "magnetic_order": "none"}, "run_times": {"this_property": ["HSE06 single point with band energies (36 atoms, 18 k-points, bands at 9 k-points): 39 s on 32 vCPUs (Intel Xeon).", "HSE06 single point with band energies (36 atoms, 8 k-points, bands at 5 k-points): 13 s on 16 vCPUs (AMD EPYC).", "HSE06+SOC single point with band energies (36 atoms, 8 k-points, bands at 5 k-points): 3.2 min on 32 vCPUs (Intel Xeon).", "Together these used 2.1 vCPU-hours."]}}